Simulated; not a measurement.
{"formula": "La9Y2Sc", "space_group": "P4/mmm", "property": "Bader charges", "method": {"name": "r²SCAN, with Bader's analysis of the density", "program": "our DFT code", "known_error": "In our tests on over 100 crystals, our DFT code's and VASP's mean charges of an element differed by 0.01 e in the median, and by about 0.3 e at most, in perchlorates, where our DFT code's match a calculation with all the electrons."}, "notes": ["Sites are numbered by element in the order of the structure's list, and are given only where an element's atoms differ by 0.05 e or more.", "A Bader charge is not an oxidation state: in a salt it's usually smaller, and in an alloy it also counts how the atoms share the space.", "Our own script averages the atoms' charges, and gives any maximum of the density on a bond between two like atoms of a non-metal or metalloid to those atoms.", "The remaining notes are on the crystal's structure and ground state.", "r²SCAN can give a metal moments that are too large, or that the real one lacks, and can choose the wrong order."], "caution": "Some of these results are doubtful; see the notes after them.", "structure": {"cell": {"a": 5.274, "c": 15.853}, "sites": [["La", "1a", 0, 0, 0], ["La", "2e", 0, 0.5, 0.5], ["La", "2g", 0, 0, 0.3309], ["La", "4i", 0, 0.5, 0.1623], ["Y", "2h", 0.5, 0.5, 0.3314], ["Sc", "1c", 0.5, 0.5, 0]], "relaxed_in": "r²SCAN", "starting_structure": "a calculated one from the Alexandria database"}, "values": {"mean_charges_e": null}, "ground_state": {"method": "r²SCAN", "program": "our DFT code", "energy_above_hull_meV_per_atom": 9, "magnetic_order": "antiferromagnetic"}, "notes_on_the_results": {"notes": ["A run for this analysis departs from the ground state's: the energy differs by over 25 meV per atom and a moment differs by 0.47 μB. So one of the two isn't converged, or they are in different states. For that reason its figures, which follow, don't count as the crystal's values.", "Bader charges, in e, as each element's mean: La +0.00, Y +0.07 and Sc −0.15.", "Where an element's atoms differ, their charges by site are: La1 −0.03, La2 −0.04, La3 +0.00 and La4 +0.03.", "The atoms' regions have mean volumes, in Å³, of: La 37.8, Y 34.5 and Sc 32.1."]}, "run_times": {"this_property": ["Our DFT code, r²SCAN single point with Bader charges, 2 runs (24 atoms, 100 k-points, spin-polarised): 2.0 to 2.7 min each on 16 vCPUs (AMD EPYC)."]}}